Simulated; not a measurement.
{"formula": "Mg3Au2Ga2", "space_group": "Cmmm", "property": "electric field gradients and quadrupole couplings", "method": {"name": "r²SCAN", "program": "dft", "known_error": "These runs use's own PAW data, which differ from the ground state's."}, "notes": ["The gradients are for atoms at rest. Vzz is the tensor's principal value of largest size. A coupling is the size of eQVzz/h, for the isotope's tabulated quadrupole moment Q (Stone, IAEA, INDC(NDS)-0833, 2021). A site's number counts its element's sites in the structure's order.", "Spin–orbit coupling is left out, which can move the gradients at and beside Au. In our tests it moved some heavy elements' by next to nothing, and Bi's in Bi₂Se₃ by over half."], "caution": "Some of these results are doubtful; see the notes after them.", "values": {"sites": {"Mg1": {"Vzz_1e21_V_per_m2": -0.13, "asymmetry": 0.45, "isotope": "25Mg", "quadrupole_coupling_size_MHz": 0.639, "highest_NQR_line_MHz": 0.185}, "Mg2": {"Vzz_1e21_V_per_m2": 0.4, "asymmetry": 0.61, "isotope": "25Mg", "quadrupole_coupling_size_MHz": 1.92, "highest_NQR_line_MHz": 0.541}, "Au": {"Vzz_1e21_V_per_m2": -7.68, "asymmetry": 0.15, "Vzz_axis": "along b (along its bonds to Au and Ga)", "isotope": "197Au", "quadrupole_coupling_size_MHz": 102, "highest_NQR_line_MHz": 51.0}, "Ga": {"Vzz_1e21_V_per_m2": 8.28, "asymmetry": 0.63, "isotope": "69Ga", "quadrupole_coupling_size_MHz": 34.2, "highest_NQR_line_MHz": 18.2}}}, "structure": {"cell": {"a": 3.969, "b": 20.03, "c": 3.145}, "sites": [["Mg", "2a", 0, 0, 0], ["Mg", "4i", 0, 0.147, 0], ["Au", "4j", 0, 0.4245, 0.5], ["Ga", "4j", 0, 0.2871, 0.5]], "relaxed_in": "r²SCAN", "starting_structure": "a calculated one from the Alexandria database"}, "ground_state": {"method": "r²SCAN", "program": "dft", "energy_above_hull_meV_per_atom": 90, "magnetic_order": "none"}, "notes_on_the_results": {"notes": ["By Löwdin's projections in the DFT code, Au's d orbitals hold 9.78 electrons, and dxy + dx²−y² − (dxz + dyz)/2 − dz² is +0.04, with z along the axis of Vzz. These counts move charge from anions to cations, so they compare only between sites with like neighbours, and to about 0.03 electron. A positive imbalance makes Vzz more positive, but uneven p orbitals, which aren't counted, often outweigh it.", "The gradient at Au is less sure than the known error says. Those of linear gold(I) were 11 to 38% too small, and those of square-planar gold(III) up to 1.9 mm/s off, most of all where the measured one is near zero.", "At Mg1, Mg2 and Ga, a coarser mesh of k-points may change the gradient by up to a quarter, or by 0.04 × 10²¹ V/m² where it is small."]}, "run_times": {"this_property": ["r²SCAN single point with electric field gradients (7 atoms, 3,060 k-points): 67 s on 4 vCPUs (Intel Xeon).", "r²SCAN single point with electric field gradients on a coarser k-mesh as a check (7 atoms, 1,536 k-points): 26 s on 4 vCPUs (Intel Xeon).", "r²SCAN single point (7 atoms, 720 k-points): 23 s on 4 vCPUs (AMD EPYC).", "Together these used 7.7 vCPU-minutes."]}}